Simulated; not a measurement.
{"formula": "CrAu6Ga", "space_group": "Fmmm", "property": "altermagnetism and spin splitting", "method": {"name": "r²SCAN", "program": "dft", "known_error": "Its classing of a given order agreed with a second analysis for all 137 antiferromagnets in our tests, so it is as sure as the calculated order and structure."}, "notes": ["In the calculated order, spins are opposed in half of the Cr–Cr pairs at 4.72 Å and in all at 6.05 Å. The real crystal's pattern can be another.", "The values leave out spin–orbit coupling.", "The remaining notes are on the crystal's structure and ground state.", "r²SCAN puts the magnetic metals Cr, Fe and Co too low in energy beside many of their compounds, so one that has been made can seem unstable, most of all where that element is among its competing phases.", "r²SCAN can give a metal moments that are too large, or that the real one lacks, and can choose the wrong order."], "caution": "The crystal's structure or ground state is in some doubt; see the notes after the results.", "values": {"is_altermagnet": false, "largest_spin_moment_within_a_sphere_μB": 3.65}, "structure": {"cell": {"a": 6.05, "b": 7.238, "c": 12.431}, "sites": [["Cr", "4a", 0, 0, 0], ["Au", "8i", 0, 0, 0.2467], ["Au", "16j", 0.25, 0.25, 0.1177], ["Ga", "4b", 0, 0, 0.5]], "relaxed_in": "r²SCAN", "starting_structure": "a calculated one from the Alexandria database"}, "ground_state": {"method": "r²SCAN", "program": "dft", "energy_above_hull_meV_per_atom": 49, "magnetic_order": "antiferromagnetic"}, "notes_on_the_results": {"notes": ["It isn't an altermagnet, since a translation takes one spin's atoms to the other's, which makes the two spins' bands the same at every k-point. None of the orders that were searched is one.", "The remaining notes are on the crystal's structure and ground state.", "In its magnetic order, a distortion shifts atoms by up to 0.02 Å, which is averaged out in the structure that is given."]}}